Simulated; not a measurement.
{"molecule": "CFBr2", "what": "The cross section and rate for the ionisation of dibromofluoromethyl radical by electrons, with its polarisability, in the gas", "formula": "CBr2F", "about": "Each species is calculated as one molecule in vacuum, in its lowest form found. Molecules are chosen to fill series, and some have never been made.", "series": ["The ions of MFBr2, in the gas", "The ions of CBr2X, in the gas", "The ions of CFX2, in the gas", "The ions of CFₙBr2, in the gas", "The ions of CF₃₋ₙBrₙ, in the gas", "The ions of CFBrₙ, in the gas"], "method": {"structure": "The lowest form found of the neutral, a doublet, from starts that the learned potential OrbMol-v2 proposed. It was relaxed in ωB97X-D3(BJ), in PySCF.", "cross_section": "The binary-encounter-Bethe (BEB) model of Kim and Rudd (Phys. Rev. A 50, 3954), a formula with no fitted constant, on the binding and kinetic energies of Hartree–Fock orbitals from PySCF 2.15.1. Those are in def2-TZVP. The level with the largest share (89%) of the orbital that ωB97X-D3(BJ)'s ion lacks is moved to ωB97M-V's vertical ionisation energy, as is any that lies above that, and the others keep Hartree–Fock's energies, which are often too deep. The rates depend strongly on those levels, so they're rougher than the peak. It's the total over all the ions that a collision gives, but leaves out excitation followed by autoionisation. Orbitals of like energies are listed together. Atoms beyond Ne have that basis uncontracted, and SBKJC core potentials, after Huo and Kim (Chem. Phys. Lett. 319, 576). Ionisation from those cores is left out.", "on_G₀W₀'s_levels": "The same sum, on ωB97X-D3(BJ)'s orbitals in that basis, with their binding energies from PySCF's G₀W₀ (density-fitted, by analytic continuation), and with no level moved. Each estimates a band of the photoelectron spectrum, without spin–orbit coupling, though beyond about 20 eV a real band often breaks up into satellites. Levels that DFT puts deeper than 40 eV only keep DFT's energies, and are marked so. A level's make-up is Löwdin's, in the free atoms' orbitals. Each spin has levels of its own, which only roughly stand for the ion's multiplets.", "dipole_and_polarisability": "ωB97M-V without its VV10 term, in PySCF, with all electrons in x2c-TZVPPall and diffuse functions. The polarisability is the electronic part alone, from the dipole in small static fields."}, "checks_against_measurements": ["On 13 measured peak cross sections of main-group molecules (etchants, CO2 and halides of Si, Ga, Ge and Sn), BEB on Hartree–Fock's levels is off by a mean of 1.54 Å² (20.6%), and it misses the limits that were set beforehand (20% in values, 50% in their differences, and 85% of those with the right sign). Its mean signed error is -9.8%, and its largest is 3.71 Å². Its differences between related molecules are 38% off, and 10 of the 11 that are clearly not zero have the right sign. On those 13, BEB on G₀W₀'s levels is off by 22.7%, and misses the limits too. On 7 more (alcohols, oxides of nitrogen and C2H2), which are too few to judge, the two are off by 12.5% and 20.6%, or 16.1% and 19.5% with a rough value for SiMe4.", "The rates, and the cross sections away from the peak, aren't checked.", "On 240 measured photoelectron bands up to 20 eV, of 50 small closed-shell molecules with no metal (matched in order), G₀W₀ is off by a mean of 0.24 eV (1.6%) and at most 1.0 eV, which passes the limit of 3% that was set beforehand. On 58 measured first bands of closed shells, many with heavy atoms, G₀W₀ is off by a mean of 0.15 eV (1.3%) and at most 0.5 eV, which passes the limit of 3% that was set beforehand. Radicals' aren't checked.", "On 16 measured polarisabilities (of hydrides, halides, three metallocenes and OsO4), ωB97M-V is off by a mean of 0.31 Å³ (3.6%), which passes the limit of 6% that was set beforehand, as do its trends. It had no case like this one, so this counts as unchecked."], "vertical_ionisation_energy_eV": {"ωB97M-V": 8.77, "PBE0-D3(BJ)": 8.88, "r²SCAN-D4": 8.81, "B2GP-PLYP-D3(BJ)": 8.79, "CCSD(T)": 8.79}, "Hartree–Fock_orbitals_[binding_eV,kinetic_eV,electrons]": [[10.3, 34.5, 1, "moved to the ionisation energy"], [11.6, 20.2, 2], [11.9, 19.2, 1], [12.2, 19.9, 1], [12.7, 20.6, 2], [12.9, 19.5, 1], [14.4, 36.1, 1], [14.8, 36.8, 2], [18.1, 39.6, 1], [19.3, 47.2, 1], [19.4, 76.4, 1], [20.3, 73.2, 2], [20.9, 73.7, 1], [23.5, 67.9, 1], [24.4, 59.7, 1], [29.1, 15.1, 2], [30.7, 20.7, 1], [31.4, 25.0, 1], [45.7, 100.1, 2], [311.1, 436.4, 2], [717.1, 1013.4, 2]], "BEB_cross_section_Å²": {"10 eV": 0.107, "12 eV": 0.339, "15 eV": 1.57, "20 eV": 3.77, "30 eV": 6.81, "50 eV": 9.32, "70 eV": 9.84, "100 eV": 9.56, "200 eV": 7.57, "500 eV": 4.45, "1000 eV": 2.7}, "its_peak": {"eV": 73, "Å²": 9.85}, "BEB_rate_coefficient_for_Maxwellian_electrons_m³_per_s": {"kT = 2 eV": {"value": 2.6e-16, "with_the_methods'_highest_and_lowest_ionisation_energies": [2.5e-16, 2.6e-16]}, "kT = 3 eV": {"value": 2.1e-15, "with_the_methods'_highest_and_lowest_ionisation_energies": [2.1e-15, 2.1e-15]}, "kT = 5 eV": {"value": 1.4e-14, "with_the_methods'_highest_and_lowest_ionisation_energies": [1.3e-14, 1.4e-14]}, "kT = 10 eV": {"value": 6.9e-14, "with_the_methods'_highest_and_lowest_ionisation_energies": [6.9e-14, 6.9e-14]}}, "on_G₀W₀'s_levels": {"G₀W₀_levels_[binding_eV,kinetic_eV,electrons,make-up]": [[9.1, 41.2, 1, "45% Br 4p, 37% C 2p"], [11.1, 20.7, 2, "99% Br 4p"], [11.3, 19.9, 1, "99% Br 4p"], [11.6, 20.6, 1, "98% Br 4p"], [12.1, 22.1, 2, "93% Br 4p"], [12.4, 23.9, 1, "83% Br 4p"], [13.2, 34.2, 1, "60% Br 4p, 20% C 2p"], [13.6, 47.1, 1, "50% Br 4p, 31% F 2p"], [13.9, 48.3, 1, "49% Br 4p, 33% F 2p"], [16.8, 66.1, 1, "66% F 2p"], [17.4, 51.9, 2, "38% F 2p, 26% Br 4p"], [17.8, 62.6, 3, "62% F 2p"], [21.4, 65.7, 2, "48% F 2p"], [25.2, 15.2, 2, "80% Br 4s"], [26.8, 22.2, 2, "64% Br 4s"], [39.2, 99.6, 2, "77% F 2s"], [284.7, 435.9, 2, "100% C 1s", "DFT's"], [675.4, 1012.8, 2, "100% F 1s", "DFT's"]], "BEB_cross_section_Å²": {"10 eV": 0.0649, "12 eV": 0.386, "15 eV": 1.86, "20 eV": 4.26, "30 eV": 7.61, "50 eV": 10.3, "70 eV": 10.8, "100 eV": 10.5, "200 eV": 8.28, "500 eV": 4.86, "1000 eV": 2.94}, "its_peak": {"eV": 72, "Å²": 10.8}, "BEB_rate_coefficient_for_Maxwellian_electrons_m³_per_s": {"kT = 2 eV": 2.8e-16, "kT = 3 eV": 2.3e-15, "kT = 5 eV": 1.5e-14, "kT = 10 eV": 7.7e-14}, "agreement": "Its first level, at 9.08 eV, is 3% above ωB97M-V's vertical ionisation energy without its spin–orbit shift. Its peak is 10% above that on Hartree–Fock's levels, and its rate at kT = 3 eV is 12% above theirs."}, "in_ωB97M-V": {"dipole_moment_D": 0.57, "mean_polarisability_Å³": 8.68}, "atoms_in_ωB97X-D3(BJ)_Å": "C 0.000 0.000 0.000; F 0.844 -0.728 -0.718; Br 0.342 1.838 -0.076; Br -0.405 -0.748 1.666", "run_times": ["ωB97X-D3(BJ) relaxations of a neutral species, with its vibrations, and its single points in four functionals and with spin–orbit coupling, and its ions at that structure, its Hartree–Fock orbitals and its dipole in small fields, in PySCF (4 atoms): 281 s on 4 vCPUs (AMD EPYC).", "ωB97X-D3(BJ) single points of a neutral and its cation, with the neutral's Hartree–Fock orbitals and G0W0 levels, in PySCF (4 atoms): 68 s on 4 vCPUs (Intel Xeon)."]}